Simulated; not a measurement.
{"formula": "Mg3ZnTe4", "space_group": "P-43m", "property": "surface energy and band edges", "of": {"face": "(2 1 0)", "terminations": ["Te, with 2 Mg at 0.64 Å beneath it as cut", "Te, with MgZn at 0.69 Å beneath it as cut"]}, "method": {"name": "r²SCAN+rVV10 on a slab, with HSE06 for the band edges that are marked so", "program": "dft", "known_error": "In our tests on ten faces, ionisation energies were on average 0.4 eV off in HSE06 and 0.8 in r²SCAN, and up to 1.1 and 1.7 too low (MgO), and seven faces' affinities 0.3 and 0.4 eV off on average, and up to 0.9 and 1.2; the surface energy is untested."}, "notes": ["The band edges are the crystal's own, and leave out the face's states in the gap, which either side may hold.", "The cut parts a slightly buckled plane of atoms, and a face that ends in the whole plane can have very different values.", "The cut breaks 7.8 Mg–Te (2.78 Å) and 1.1 Zn–Te (2.66 Å) bonds per nm², for the two new faces together.", "The slab's two sides differ, so its energy and stress are their means, and any pair of numbers is in the order of the terminations.", "The slab is bare and stoichiometric. A learned potential (PET-OMat) chose its cut and starting positions, from which r²SCAN+rVV10 relaxed it, with its middle held. A reconstruction may have been missed.", "The remaining notes are on the crystal's structure and ground state.", "The gap in r²SCAN+rVV10 is typically 20 to 30% too narrow, by our tests.", "With spin–orbit coupling a gap in r²SCAN+rVV10 is usually too narrow, so it needn't be nearer the real one than the gap without."], "caution": "Some of these results are doubtful; see the notes after them.", "values": {"mean_surface_energy_J_per_m2": 0.61, "ionisation_energy_eV": [6.07, 5.96], "electron_affinity_eV": [3.66, 3.56], "ionisation_energy_hse06_eV": [6.31, 6.21], "electron_affinity_hse06_eV": [3.49, 3.39], "filled_surface_states_above_valence_top_eV": 0.24, "mean_tensile_surface_stress_averaged_over_directions_N_per_m": 0.5, "outer_atoms_move_out_from_slab_middle_A": [{"Te": 0.11}, {"Te": -0.09}]}, "structure": {"cell": {"a": 6.352}, "sites": [["Mg", "3c", 0, 0.5, 0.5], ["Zn", "1a", 0, 0, 0], ["Te", "4e", 0.2421, 0.2421, 0.2421]], "relaxed_in": "r²SCAN+rVV10", "starting_structure": "a calculated one from the Alexandria database", "slab": {"atoms": 48, "thickness_A": 17.0, "surface_cell": {"a": 6.35, "b": 14.2, "gamma": 90.0}}}, "ground_state": {"method": "r²SCAN+rVV10", "program": "dft", "energy_above_hull_meV_per_atom": 15, "magnetic_order": "none"}, "notes_on_the_results": {"notes": ["Relaxing forms new Mg–Te bonds of 2.80 Å in place of severed ones.", "It moves Mg atoms by up to 2.8 Å, so the values are of a face that has rearranged, and may no longer end as it was cut.", "The values leave out spin–orbit coupling, which takes the crystal's gap from 2.41 to 2.15 eV, and can move both band edges.", "Another cut of this face gives 0.65 J/m²."]}, "run_times": {"this_property": ["The learned potential PET-OMat, first guess at the structure, which DFT may not use (8 atoms): 7 s on 4 vCPUs (Intel Xeon).", "The learned potential PET-OMat, screening and relaxations of candidate slabs, 3 runs (at most 128 atoms): from 99 s (1 face) to 6.4 min (9 faces) on 16 vCPUs (AMD EPYC), summing to 11 min.", "r²SCAN+rVV10 single point, 10 runs: from 6 s (8 atoms, 4×4×4 k-mesh) to 2.1 min (24 atoms, 12 k-points, cell with vacuum) on 4 vCPUs, summing to 7.7 min.", "r²SCAN+rVV10 single point, 10 runs: from 13 s (24 atoms, 16 k-points, cell with vacuum) to 2.6 min (48 atoms, 36 k-points, cell with vacuum) on 16 vCPUs, summing to 9.4 min.", "r²SCAN+rVV10 relaxation in a fixed cell (24 atoms, 6 k-points, cell with vacuum, 4 steps): 80 s on 4 vCPUs (Intel Xeon 6975P-C).", "r²SCAN+rVV10 relaxation in a fixed cell, 7 runs (cell with vacuum): from 7 s (16 atoms, 9 k-points, 4 steps) to 3.7 min (96 atoms, 4 k-points, 6 steps) on 16 vCPUs (AMD EPYC), summing to 8.4 min.", "r²SCAN+rVV10 single point with band energies, 4 runs (cell with vacuum): from 20 s (24 atoms, 16 k-points, bands at 11 k-points) to 4.9 min (96 atoms, 4 k-points, bands at 12 k-points) on 16 vCPUs (AMD EPYC), summing to 8.8 min.", "r²SCAN+rVV10 single point with band energies (8 atoms, 32 k-points, bands at 1 k-point): 5 s on 4 vCPUs (AMD EPYC 9R45).", "HSE06 single point (8 atoms, 32 k-points): 9 s on 16 vCPUs (Intel Xeon).", "HSE06 single point, 3 runs (cell with vacuum): from 2.1 min (16 atoms, 4 k-points) to 8.2 min (24 atoms, 4 k-points) on 16 vCPUs (AMD EPYC), summing to 15 min.", "HSE06 single point (64 atoms, 1 k-point, cell with vacuum): 7.6 min on 32 vCPUs (AMD EPYC).", "Together these used 19 vCPU-hours.", "These runs were for 4 cuts of its faces together."]}}